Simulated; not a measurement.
{"formula": "Fr2Cu3NiF10", "space_group": "P-1", "property": "effective masses", "method": {"name": "r²SCAN+U without spin–orbit coupling or phonons, as the bare bands' conductivity masses, averaged over each edge's carriers at 300 K", "program": "The DFT code and BoltzTraP2 26.3.1"}, "notes": ["A carrier's mass is the harmonic mean over directions.", "The distance to the next band is the least at one k-point, among the states within 0.1 eV of the edge.", "A density-of-states mass is that of one band with both spins which would hold as many carriers.", "The moments are held in their order, which a real crystal may have lost at 300 K. Another order, even of nearly the same energy, can halve or double a heavy mass.", "Values are capped at 50 mₑ. A heavier mass is only rough, and the interpolation's noise can make it far too light.", "These masses can depend strongly on the U, and with the same U two codes differed by a quarter in one of our tests. Real carriers in such a crystal may hop as small polarons, which are left out.", "Coordinates of k are in the reciprocal axes of the conventional cell.", "The remaining notes are on the crystal's structure and ground state.", "Nearly all the compounds of Fr from which the hull is built are copies of like elements' compounds, so a missing competing phase is likelier than usual.", "r²SCAN+U can choose the wrong magnetic order, or give one to a crystal that really has none."], "caution": "Some of these results are doubtful; see the notes after them.", "values": {"electron_mass_mₑ": 5.8, "electron_masses_by_direction_mₑ": {"at 14° from the normal to the ab plane": 3.7, "at 12° from a": 5.1, "at 14° from the normal to the ac plane": 20}, "electron_density_of_states_mass_mₑ": 4.9, "effective_density_of_conduction_states_at_300_K_per_cm3": 2.7e+20, "conduction_bottom_at": "Γ", "distance_to_the_next_conduction_band_of_its_spin_eV": 0.12, "distance_to_the_conduction_bottom_of_the_other_spin_eV": 2.55, "hole_mass_mₑ": 11, "hole_masses_by_direction_mₑ": {"at 14° from a": 4.6, "at 10° from b": 22, "at 5° from the normal to the ab plane": "over 50"}, "hole_density_of_states_mass_mₑ": 7.8, "effective_density_of_valence_states_at_300_K_per_cm3": 5.5e+20, "valence_top_at": "zone-boundary point k = (0, 0.5, 0)", "distance_to_the_next_valence_band_of_its_spin_eV": 0.41, "distance_to_the_valence_top_of_the_other_spin_eV": 0.52}, "structure": {"cell": {"a": 6.499, "b": 7.059, "c": 7.195, "alpha": 61.9, "beta": 62.74, "gamma": 68.31}, "sites": [["Fr", "2i", 0.3993, 0.3696, 0.3687], ["Cu", "1a", 0, 0, 0], ["Cu", "1c", 0, 0.5, 0], ["Cu", "1d", 0.5, 0, 0], ["Ni", "1b", 0, 0, 0.5], ["F", "2i", 0.0306, 0.6743, 0.6936], ["F", "2i", 0.1089, 0.0349, 0.6967], ["F", "2i", 0.2132, 0.276, 0.9037], ["F", "2i", 0.306, 0.8284, 0.0145], ["F", "2i", 0.338, 0.9511, 0.3079]], "relaxed_in": "r²SCAN+U (U = 2.4 eV on Ni)", "starting_structure": "a guess, made by putting other elements into another crystal's structure, with its cell estimated from like compounds, by learned potentials and a fit to DFT's volumes"}, "ground_state": {"method": "r²SCAN+U", "program": "dft", "energy_above_hull_meV_per_atom": 0, "magnetic_order": "ferrimagnetic"}, "notes_on_the_results": {"notes": ["Holes, whose edge lies at the zone-boundary point k = (0, 0.5, 0): 4.58 mₑ at 14° from a, 22.4 at 10° from b and 120 at 5° from the normal to the ab plane, with a harmonic mean of 11.1. Their density-of-states mass, that of one band with both spins which would hold as many carriers as all their valleys do, is 7.81 mₑ. At the edge's own wavevector, the next band of its spin lies 0.54 eV lower. Among the states within 0.1 eV of the edge, that vertical distance falls to about 0.41 eV. The other spin's edge lies about 0.52 eV lower.", "HSE06 puts the valence top at Γ, so the holes' masses may differ from these.", "The gap of these bands, 1.23 eV, is well under HSE06's, 4.29, but HSE06 can overstate the gaps of such compounds, so either may be the nearer.", "The remaining notes are on the crystal's structure and ground state.", "The crystal has moments on Cu, which has no U, and in our tests on such compounds the gap in r²SCAN+U was typically a third of HSE06's."], "on_the_method": {"known_error": "We have no test on magnets or on bands as narrow as its electrons' and holes', whose masses depend strongly on the functional and the U, and whose real carriers often hop as small polarons."}}, "run_times": {"this_property": ["r²SCAN+U single point with band energies, 6 runs (16 atoms, 180 k-points, spin-polarised): from 33 s (bands at 1 k-point) to 4.0 min (bands at 307 k-points) on 16 vCPUs, summing to 12 min.", "BoltzTraP2, band interpolation and Boltzmann transport (16 atoms, 5 bands, 446 irreducible k-points): 10 s on 4 vCPUs (AMD EPYC).", "Together these used 3.2 vCPU-hours."]}}